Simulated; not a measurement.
{"formula": "Ba2IrNbO6", "space_group": "Fm-3m", "property": "electronic permittivity and Born charges", "method": {"name": "HSE06 perturbation theory, with the ions held, on the structure from r²SCAN", "program": "dft", "known_error": "In our tests of HSE06 on 19 crystals without moments, the electronic permittivity was typically 2% from the measured one, and at worst 35% too low."}, "notes": ["The indices and the reflectance, at normal incidence, hold well below the gap and above the vibrations, and the polarisability is by Clausius and Mossotti's relation.", "Tensors have x along a and y in the plane of a and b, and a Born tensor is that of the atom at its site's listed position, with a row for each direction of the field.", "The structure's stability wasn't tested in HSE06.", "The values leave out spin–orbit coupling.", "The remaining notes are on the crystal's structure and ground state.", "In our tests on compounds of Rh, Ir, Pd, Pt or Au with oxygen or a halogen, the gap in r²SCAN was typically 30 to 50% narrower than HSE06's, which may itself be too wide.", "With spin–orbit coupling a gap in r²SCAN is usually too narrow, so it needn't be nearer the real one than the gap without."], "structure": {"cell": {"a": 8.113}, "sites": [["Ba", "8c", 0.25, 0.25, 0.25], ["Ir", "4a", 0, 0, 0], ["Nb", "4b", 0.5, 0.5, 0.5], ["O", "24e", 0.2542, 0, 0]], "relaxed_in": "r²SCAN", "starting_structure": "a calculated one from the Alexandria database"}, "values": {"electronic_permittivity": 5.85, "refractive_index": 2.42, "principal_refractive_indices": [2.419, 2.419, 2.419], "birefringence": 0.0, "reflectance_below_the_gap": 0.172, "electronic_polarisability_Å3_per_formula_unit": 19.7, "electronic_permittivity_tensor": [[5.85, 0, 0], [0, 5.85, 0], [0, 0, 5.85]], "born_charges_e": [{"site": "Ba", "mean": 2.89}, {"site": "Ir", "mean": 2.16}, {"site": "Nb", "mean": 8.42}, {"site": "O", "mean": -2.73, "tensor": [[-5.0, 0, 0], [0, -1.59, 0], [0, 0, -1.59]]}]}, "ground_state": {"method": "r²SCAN", "program": "dft", "energy_above_hull_meV_per_atom": 10, "magnetic_order": "none"}, "run_times": {"this_property": ["HSE06 single point (10 atoms, 3×3×3 k-mesh): 6 s on 16 vCPUs (AMD EPYC).", "HSE06 DFPT permittivity and Born charges with their ground state (10 atoms, 3×3×3 k-mesh, further k-points of its own for the field's response): 33 s on 16 vCPUs (AMD EPYC).", "Together these used 10 vCPU-minutes."]}}